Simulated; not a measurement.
{"formula": "Mg5FeRh6", "space_group": "Immm", "property": "magnetic moments under pressure", "method": {"name": "r²SCAN, from cells of slightly less and more volume with the shape and atoms relaxed, at 0 K", "program": "dft", "known_error": "In our tests of r²SCAN on three strongly magnetic metals, the net moment's fall with pressure was within 12% of the measured one in two of them, but three times too small in YFe₂, and in 29 crystals whose d ln m/d ln V was 1 or more, another meta-GGA found no magnetic order in half, and typically differed by a factor of two in the rest."}, "notes": ["The remaining notes are on the crystal's structure and ground state.", "r²SCAN puts the magnetic metals Cr, Fe and Co too low in energy beside many of their compounds, so one that has been made can seem unstable, most of all where that element is among its competing phases.", "r²SCAN can give a metal moments that are too large, or that the real one lacks, and can choose the wrong order."], "values": {"log_moment_slope_with_log_volume": 0.74, "hydrostatic_bulk_modulus_GPa": 138}, "structure": {"cell": {"a": 4.336, "b": 6.141, "c": 13.02}, "sites": [["Mg", "2a", 0, 0, 0], ["Mg", "4i", 0, 0, 0.3302], ["Mg", "4j", 0.5, 0, 0.166], ["Fe", "2d", 0.5, 0, 0.5], ["Rh", "4h", 0, 0.2381, 0.5], ["Rh", "8l", 0, 0.256, 0.1621]], "relaxed_in": "r²SCAN", "starting_structure": "a calculated one from the Alexandria database"}, "ground_state": {"method": "r²SCAN", "program": "dft", "energy_above_hull_meV_per_atom": 4, "magnetic_order": "antiferromagnetic"}, "notes_on_the_results": {"notes": ["With 2% less and more volume (steps of 0.02 in ln V), and the shape and atoms relaxed, in the same magnetic order, the pressure changes by +2.88 and −2.62 GPa, which is a bulk modulus of 138 GPa. Each 1% of volume changes a by 0.32%, b by 0.36% and c by 0.32%.", "The integral of the spin density's size, which is 0.45 μB per atom, changes by −1.44% when squeezed and by +1.52% when stretched, so d ln m/d ln V is 0.74."]}, "run_times": {"this_property": ["r²SCAN relaxation in a fixed cell, 7 runs (24 atoms, 288 k-points, spin-polarised): from 49 s (2 steps) to 3.0 min (3 steps) on 16 vCPUs, summing to 13 min."]}}